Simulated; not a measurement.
{"material": "amorphous SiO₂/largely crystalline HfO₂ with an oxide layer of 75% Mg and 25% Ca", "family": "dipole layers between amorphous silica and largely crystalline hafnia", "design": {"dopant": "Mg", "codopant": "Ca", "share": 25}, "added_cations_1e14_per_cm2": {"Ca": 1.81, "Mg": 5.44}, "method": "Learned potentials made this structure. NEP89 quenched the two films, and PET-MAD relaxed them, and then, with every mass set to 25 u, melted the middle of the stack at 5000 K, held it at 3200 K for 4.5 ps, cooled it to 1400 K in 9 ps and then to 100 K, and relaxed it. r²SCAN at 500 eV (PAW, Γ point, dipole correction) then relaxed it for up to 12 steps, towards 0.12 eV/Å. Atoms tagged 0 stayed where the potentials put them, and those tagged 2 moved as one body. The undoped stacks' and crystalline oxides' values were calculated beforehand in the DFT code, with the same PAW files. A threshold shift is the vacuum step of a blank, which is the same stack with a layer of HfO₂, less this stack's.", "check_against_measurements": "This method missed its check: for six elements, differences between mean shifts were 0.32 V off, where 0.25 was allowed and predicting no change gives 0.44. That supports a large change's direction, and not its size. The other quantities are unchecked. No measured shift was compared for Ca.", "limits": "There is no silicon channel, gate metal or fixed charge, and the layer was put at the interface by hand. The potentials have no explicit long-range electrostatics. PET-MAD's energies favour large dipoles more than r²SCAN's do, so it probably exaggerates differences between layers. The slab's free faces can set its gap. The melt's height is fixed by an assumed volume for each oxide, which the added thickness mostly repeats.", "note": "This is one small glass. Its step scatters from glass to glass by 0.6 to 1.2 V, depending on the layer, so only the mean of many is a prediction. A state's shares are as the DFT code divides it among the atoms, and another division would give other shares.", "zero_of_the_shifts": "The blank only adds HfO₂ to HfO₂, which should shift nothing, yet its vacuum step lies 0.26 ± 0.05 V from that of the stack with no layer, for an unknown cause. So the zero of these shifts is unsure by about that much, and those from the blank were mostly more negative than the measured ones.", "threshold_shift_of_all_cells_V": {"mean": -0.391, "standard_error": 0.074, "cells": 128, "mean_from_the_stack_with_no_layer": -0.126}, "r2SCAN": {"vacuum_step_hafnia_less_silica_eV": -0.28, "slab_gap_eV": 4.204, "highest_filled_state_shares": {"O": 0.95, "Si": 0.01, "Hf": 0.03, "Mg": 0.01, "Ca": 0.0}, "lowest_empty_state_shares": {"O": 0.67, "Si": 0.21, "Hf": 0.07, "Mg": 0.05, "Ca": 0.0}, "threshold_shift_V": -0.494, "largest_force_left_eV_per_angstrom": 0.773, "dopants": {"Ca": {"effective_coordination_number": 5.55, "oxygen_bond_angstrom": 2.365, "share_of_its_oxygens_on_Si": 0.17, "share_of_its_oxygens_on_Hf": 0.92}, "Mg": {"effective_coordination_number": 4.21, "oxygen_bond_angstrom": 2.013, "share_of_its_oxygens_on_Si": 0.73, "share_of_its_oxygens_on_Hf": 0.45}}, "Si_O_Si_bridges": 38, "oxygens_on_one_Si": 19, "O_O_bonds": 0}, "structure_from_the_learned_potentials": {"cell_angstrom": [10.5, 10.5, 28.0], "elements": "O O O O O O Si O O O O Si O Si O O O O O O Si Si O O O Si O O Si Si O O Si O O O Si Si O O O Si O Si O Si O O O O O Si Si Si O O Si Si O Si O Si O Si O O O Si O O O Si O O O Hf O O O Hf Hf Hf O O O Hf Hf O O O O O O O O O O O Hf O O Hf O Hf O Hf O O Hf Hf O O Hf O O Hf Hf Hf O O O O O Hf Hf Hf O O O O O O Hf O O O Hf Hf O O Hf Hf O O O Mg Ca O O Ca O O O Mg Mg Mg Mg Mg O O", "tags": "1000110101101101010001000110101111010011010010111001100011011011001000101211222212112122121222211111122121122121211221122221211112122112111222121111111111111111", "positions_angstrom": [[9.361, 4.11, 12.226], [0.661, 9.747, 8.088], [6.392, 0.08, 5.824], [7.056, 6.276, 7.713], [6.737, 0.167, 16.511], [6.522, 4.839, 9.786], [3.548, 4.322, 8.335], [3.529, 0.907, 11.55], [1.014, 5.761, 5.465], [2.085, 9.262, 10.544], [9.097, 1.032, 17.517], [2.032, 4.522, 5.764], [7.064, 6.573, 14.533], [6.224, 9.01, 9.77], [0.21, 8.219, 5.97], [8.452, 1.882, 9.287], [8.786, 9.761, 6.813], [3.898, 5.485, 9.426], [6.623, 9.384, 8.238], [3.448, 2.837, 8.982], [7.683, 5.137, 8.644], [3.328, 7.664, 15.176], [4.848, 4.446, 7.366], [6.923, 8.059, 5.888], [3.56, 4.6, 5.112], [10.289, 6.373, 9.465], [8.504, 2.192, 14.277], [0.083, 6.417, 7.877], [0.671, 9.364, 9.706], [8.781, 2.547, 7.838], [7.536, 7.101, 12.032], [1.513, 4.554, 12.615], [3.391, 10.258, 10.432], [4.437, 8.92, 15.352], [0.452, 0.403, 5.71], [0.504, 2.605, 10.976], [10.4, 6.648, 6.267], [6.131, 1.59, 6.391], [0.545, 5.219, 10.312], [7.402, 9.071, 14.11], [1.228, 3.154, 5.315], [7.653, 0.336, 17.857], [7.602, 1.926, 6.95], [0.953, 1.858, 6.276], [10.488, 7.898, 9.955], [5.069, 4.354, 5.759], [8.741, 5.843, 9.688], [4.822, 9.529, 10.36], [7.402, 9.973, 10.48], [2.431, 1.623, 6.886], [10.278, 2.245, 7.33], [10.463, 1.183, 11.574], [7.635, 1.098, 10.485], [3.51, 1.493, 8.078], [5.62, 2.829, 5.439], [5.017, 1.381, 7.544], [7.875, 7.62, 13.486], [8.327, 2.939, 12.919], [8.871, 6.285, 5.78], [5.27, 5.942, 10.236], [10.329, 0.069, 10.397], [7.275, 6.494, 6.122], [6.255, 1.819, 10.8], [0.438, 4.134, 11.572], [2.263, 4.556, 7.376], [8.531, 4.134, 7.706], [8.705, 1.554, 11.771], [10.399, 9.663, 6.643], [6.222, 5.468, 5.367], [3.064, 0.186, 8.887], [5.931, 7.391, 9.854], [7.186, 9.444, 6.702], [3.873, 6.579, 14.111], [4.123, 10.257, 22.875], [0.307, 9.245, 18.446], [5.991, 8.0, 18.794], [9.36, 2.611, 20.874], [7.62, 7.817, 22.83], [7.626, 10.26, 22.878], [5.871, 3.858, 22.458], [5.547, 2.797, 18.776], [7.622, 1.2, 21.353], [1.978, 8.432, 14.657], [7.232, 1.479, 19.001], [4.121, 2.564, 22.825], [9.802, 2.761, 18.658], [4.126, 6.445, 21.352], [9.373, 0.081, 21.064], [2.638, 4.202, 16.826], [4.12, 5.008, 22.883], [4.77, 2.144, 16.891], [2.366, 2.604, 20.872], [0.626, 5.004, 22.888], [9.368, 7.858, 20.872], [5.875, 0.082, 21.06], [4.326, 6.78, 19.174], [0.617, 0.696, 12.888], [5.086, 4.636, 15.689], [0.78, 5.18, 17.399], [3.115, 1.199, 15.082], [6.267, 4.448, 18.037], [5.875, 9.11, 22.45], [5.868, 2.608, 20.87], [9.386, 7.883, 18.688], [7.621, 5.009, 22.887], [4.464, 5.492, 17.486], [0.152, 9.979, 15.541], [0.616, 2.562, 22.828], [9.37, 3.859, 22.462], [4.994, 2.084, 12.367], [5.874, 5.329, 21.068], [0.654, 6.102, 15.707], [7.623, 6.448, 21.358], [4.945, 5.674, 11.772], [5.748, 1.16, 13.786], [2.376, 9.106, 22.45], [0.626, 6.442, 21.355], [4.341, 0.123, 16.554], [0.873, 3.954, 19.174], [2.382, 7.854, 20.866], [7.615, 2.566, 22.83], [4.13, 7.815, 22.823], [9.374, 5.332, 21.075], [0.584, 0.315, 17.266], [4.122, 1.196, 21.35], [10.498, 7.906, 15.269], [0.524, 6.594, 18.859], [3.143, 7.01, 16.689], [9.44, 4.344, 17.477], [0.631, 7.813, 22.822], [5.95, 7.026, 17.05], [2.374, 5.326, 21.065], [9.374, 9.111, 22.455], [0.704, 1.327, 19.31], [4.106, 3.62, 13.439], [0.624, 10.253, 22.881], [2.386, 2.676, 18.722], [3.727, 3.129, 15.408], [4.838, 9.465, 18.157], [2.371, 0.078, 21.062], [0.622, 1.194, 21.355], [2.372, 3.858, 22.458], [4.0, 1.474, 19.287], [5.875, 7.857, 20.866], [7.748, 9.376, 18.586], [7.42, 0.534, 14.583], [7.67, 5.546, 16.623], [9.494, 7.547, 13.682], [7.687, 6.786, 19.234], [2.582, 8.427, 18.631], [9.096, 7.543, 16.741], [0.869, 2.365, 17.179], [2.543, 10.416, 17.358], [5.589, 5.368, 13.852], [6.272, 8.202, 15.487], [1.694, 10.492, 14.28], [3.195, 5.35, 12.727], [7.778, 5.3, 11.537], [3.92, 4.053, 18.942], [6.939, 3.75, 12.664]]}, "structure_after_r2SCAN": {"cell_angstrom": [10.5, 10.5, 28.0], "elements": "O O O O O O Si O O O O Si O Si O O O O O O Si Si O O O Si O O Si Si O O Si O O O Si Si O O O Si O Si O Si O O O O O Si Si Si O O Si Si O Si O Si O Si O O O Si O O O Si O O O Hf O O O Hf Hf Hf O O O Hf Hf O O O O O O O O O O O Hf O O Hf O Hf O Hf O O Hf Hf O O Hf O O Hf Hf Hf O O O O O Hf Hf Hf O O O O O O Hf O O O Hf Hf O O Hf Hf O O O Mg Ca O O Ca O O O Mg Mg Mg Mg Mg O O", "tags": "1000110101101101010001000110101111010011010010111001100011011011001000101211222212112122121222211111122121122121211221122221211112122112111222121111111111111111", "positions_angstrom": [[9.639, 4.192, 12.155], [0.661, 9.747, 8.088], [6.392, 0.08, 5.824], [7.056, 6.276, 7.713], [7.452, 0.623, 16.372], [6.528, 4.777, 9.713], [3.548, 4.322, 8.335], [3.462, 0.555, 11.719], [1.014, 5.761, 5.465], [2.063, 9.151, 10.454], [9.974, 1.174, 17.165], [2.032, 4.522, 5.764], [7.602, 6.531, 14.238], [6.272, 9.004, 9.773], [0.21, 8.219, 5.97], [8.327, 1.946, 9.309], [8.786, 9.761, 6.813], [3.931, 5.488, 9.428], [6.623, 9.384, 8.238], [3.448, 2.837, 8.982], [7.683, 5.137, 8.644], [3.878, 7.712, 14.907], [4.848, 4.446, 7.366], [6.923, 8.059, 5.888], [3.56, 4.6, 5.112], [10.304, 6.384, 9.453], [8.872, 2.357, 14.205], [0.083, 6.417, 7.877], [0.636, 9.342, 9.68], [8.781, 2.547, 7.838], [8.001, 7.326, 11.806], [1.845, 4.432, 12.39], [3.374, 10.129, 10.407], [5.039, 8.912, 14.925], [0.452, 0.403, 5.71], [0.575, 2.633, 10.759], [10.4, 6.648, 6.267], [6.131, 1.59, 6.391], [0.673, 5.288, 10.237], [8.052, 9.07, 14.045], [1.228, 3.154, 5.315], [8.511, 0.563, 17.589], [7.602, 1.926, 6.95], [0.953, 1.858, 6.276], [10.399, 7.916, 9.925], [5.069, 4.354, 5.759], [8.78, 5.792, 9.672], [4.821, 9.454, 10.287], [7.394, 10.025, 10.489], [2.431, 1.623, 6.886], [10.278, 2.245, 7.33], [10.506, 1.256, 11.434], [7.574, 1.169, 10.574], [3.51, 1.493, 8.078], [5.62, 2.829, 5.439], [5.017, 1.381, 7.544], [8.441, 7.654, 13.282], [8.585, 3.105, 12.874], [8.871, 6.285, 5.78], [5.354, 5.908, 10.18], [10.334, 0.088, 10.329], [7.275, 6.494, 6.122], [6.206, 1.744, 11.142], [0.651, 4.141, 11.431], [2.263, 4.556, 7.376], [8.531, 4.134, 7.706], [8.786, 1.649, 11.738], [10.399, 9.663, 6.643], [6.222, 5.468, 5.367], [3.064, 0.186, 8.887], [6.031, 7.372, 9.861], [7.186, 9.444, 6.702], [4.361, 6.523, 13.944], [4.912, 10.412, 22.559], [1.128, 9.405, 18.094], [6.762, 8.134, 18.451], [10.148, 2.766, 20.557], [8.408, 7.972, 22.513], [8.414, 10.415, 22.562], [6.659, 4.013, 22.141], [6.309, 2.81, 18.428], [8.41, 1.355, 21.036], [2.584, 8.477, 14.244], [8.172, 1.69, 18.77], [4.909, 2.72, 22.508], [10.574, 2.849, 18.384], [4.914, 6.6, 21.035], [10.161, 0.236, 20.748], [3.264, 4.556, 16.883], [4.908, 5.163, 22.567], [4.998, 2.251, 16.648], [3.154, 2.759, 20.556], [1.414, 5.159, 22.571], [10.156, 8.013, 20.556], [6.663, 0.237, 20.744], [5.091, 6.949, 18.884], [0.704, 0.795, 12.736], [5.368, 4.609, 15.472], [1.402, 5.45, 17.211], [3.578, 1.272, 14.505], [6.978, 4.424, 17.573], [6.663, 9.265, 22.134], [6.657, 2.763, 20.553], [10.168, 8.1, 18.441], [8.409, 5.164, 22.571], [5.15, 5.575, 17.277], [0.791, 9.983, 15.222], [1.404, 2.717, 22.512], [10.158, 4.014, 22.146], [4.886, 1.692, 12.774], [6.662, 5.484, 20.751], [1.477, 6.132, 15.356], [8.411, 6.603, 21.041], [5.206, 5.62, 11.716], [6.145, 0.931, 14.045], [3.164, 9.262, 22.134], [1.415, 6.597, 21.039], [5.158, 0.228, 15.969], [1.572, 4.066, 18.84], [3.17, 8.009, 20.549], [8.403, 2.721, 22.514], [4.918, 7.97, 22.507], [10.162, 5.487, 20.759], [1.467, 0.404, 16.844], [4.91, 1.351, 21.034], [11.192, 7.897, 14.96], [1.254, 6.774, 18.717], [3.789, 7.188, 16.47], [10.191, 4.377, 17.15], [1.419, 7.968, 22.506], [6.665, 7.028, 16.778], [3.162, 5.481, 20.749], [10.162, 9.266, 22.139], [1.521, 1.478, 18.922], [4.36, 3.516, 13.361], [1.412, 10.408, 22.564], [3.202, 2.856, 18.436], [3.863, 3.251, 15.344], [5.696, 9.56, 17.601], [3.159, 0.233, 20.745], [1.41, 1.349, 21.038], [3.16, 4.013, 22.141], [4.78, 1.539, 18.991], [6.663, 8.012, 20.549], [8.555, 9.554, 18.218], [8.057, 0.571, 14.462], [8.437, 5.61, 16.38], [10.045, 7.462, 13.465], [8.462, 6.952, 18.902], [3.419, 8.62, 18.306], [9.982, 7.443, 16.554], [1.992, 2.422, 16.708], [3.36, 10.359, 16.772], [5.984, 5.26, 13.714], [6.758, 8.075, 15.155], [2.16, 10.487, 13.725], [3.497, 5.272, 12.663], [7.942, 5.451, 11.519], [4.802, 4.14, 18.777], [7.262, 3.986, 12.682]]}, "run_times": ["melt and quench of 2 cells with the learned potential PET-MAD, 64 runs (160 atoms): 2,763 to 6,867 s each on 4 vCPUs (AMD EPYC).", "r²SCAN relaxation, 128 runs (160 atoms): 96 to 1,149 s each on 16 vCPUs (AMD EPYC, Intel Xeon).", "HSE06 single point, 4 runs (160 atoms): 396 to 776 s each on 16 vCPUs (AMD EPYC, Intel Xeon)."]}